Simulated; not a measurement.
{"formula": "Rb2UO2F4", "space_group": "C2/m", "property": "refractive index and optical absorption", "method": {"name": "r²SCAN by independent particles, moved to HSE06's gap, without excitons, local fields, phonons or spin–orbit coupling", "program": "dft", "known_error": "In our tests on 54 crystals with direct gaps over 1.2 eV, it missed the refractive index measured below the gap by 3% on average, while Abbe numbers were about a quarter too high, and absorption near the edge was often only half the measured."}, "notes": ["The onsets share the error of HSE06's gap.", "Coordinates of k are in the reciprocal axes of the conventional cell.", "The remaining notes are on the crystal's structure and ground state.", "Where empty 5f levels set the gap, that in r²SCAN can be far narrower than a hybrid functional's, and we haven't tested it against measurement.", "With spin–orbit coupling a gap in r²SCAN is usually too narrow, so it needn't be nearer the real one than the gap without."], "caution": "Some of these results are doubtful; see the notes after them.", "structure": {"cell": {"a": 10.637, "b": 6.446, "c": 4.757, "beta": 92.04}, "sites": [["Rb", "4i", 0.3376, 0, 0.6952], ["U", "2a", 0, 0, 0], ["O", "4i", 0.1344, 0, 0.2457], ["F", "8j", 0.0919, 0.255, 0.7786]], "relaxed_in": "r²SCAN", "starting_structure": "a calculated one, made by putting other elements into a structure from the Materials Project or the Crystallography Open Database and relaxing it with the learned potential PET-OMat"}, "values": {"refractive_index_at_long_wavelengths": 1.58, "electronic_permittivity": 2.48, "refractive_index_at_589_nm": 1.59, "refractive_index_at_589_nm_by_polarisation": {"at 36° from c": 1.52, "along b": 1.55, "at 38° from a": 1.69}, "birefringence_at_long_wavelengths": 0.159, "birefringence_at_589_nm": 0.165, "abbe_number": 63, "onset_of_direct_absorption_at_1_per_μm_eV": 6.12, "onset_above_band_gap_eV": 1.12, "onset_of_direct_absorption_at_10_per_μm_eV": 6.49, "direct_absorption_at_589_nm_per_μm": 0, "efficiency_of_an_ideal_solar_cell_0.5_μm_thick_by_direct_absorption_percent": 0.0}, "ground_state": {"method": "r²SCAN", "program": "dft", "energy_above_hull_meV_per_atom": 0, "magnetic_order": "none"}, "notes_on_the_results": {"notes": ["Every transition is moved up by 2.12 eV, which makes the least direct gap 5.06 eV, as in HSE06. The band gap in HSE06 is 5.01 eV, and without phonons nothing is absorbed between the two.", "The transition across r²SCAN's least direct gap, at a point near k = (0.85, 0, 0.32), is forbidden or nearly so: its Kane energy 2|p|²/m is under 0.01 eV. No transition at that point up to 3.0 eV higher has a mean Kane energy of 1 eV.", "Direct absorption that is under 1 per μm, but can still matter in a thick piece, begins at the least direct gap of 5.06 eV.", "Some polarisation reaches 1 per μm at 5.76 eV, and each has done so by 6.12 eV. But they don't all reach it at once until 6.59 eV.", "Up to 12 eV, the mean ε₂, smoothed by 0.1 eV, has 6 peaks, of which the lowest in energy and the most prominent are 1.1 at 6.6 eV, 4.0 at 8.4 eV, 2.2 at 9.1 eV and 6.0 at 11.7 eV.", "With an empty 5f shell, the real absorption can begin far under HSE06's gap. UO₃'s begins about 1 eV under it (Wei et al., Chem. Sci. 16, 6744, 2025), and uranyl salts absorb from 2.5 eV (Skrodzki et al., Sci. Rep. 8, 11629, 2018), though our HSE06 gives UO₂F₂ a gap of 5.0 eV. If p, d or f levels of uranium form a band edge, spin–orbit coupling mixes them, which can brighten a weak or forbidden transition, though not one that parity forbids, and can shrink the spread between polarisations. r²SCAN misplaces the f levels of uranium, so the transitions from or to them are unreliable.", "Spin–orbit coupling, which is left out, narrows the least direct gap by 0.34 eV, and may move the onsets by as much.", "A uranyl group also absorbs light from about 2.5 eV (Skrodzki et al., 2018, Sci. Rep. 8, 11629), by an excitation within the group, which a band gap leaves out."]}, "run_times": {"this_property": ["HSE06 single point with band energies (9 atoms, 50 k-points, bands at 6 k-points): 55 s on 16 vCPUs (AMD EPYC).", "r²SCAN single point with independent-particle optics (9 atoms, 96 k-points, 24-point k-mesh for the optics, 81 bands, k·p interpolation between the k-points): 56 s on 4 vCPUs (Intel Xeon).", "r²SCAN single point with independent-particle optics (9 atoms, 96 k-points, 1 k-point for the optics, 29 empty bands): 29 s on 4 vCPUs (Intel Xeon).", "Together these used 20 vCPU-minutes."]}}